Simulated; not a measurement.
{"formula": "CoTaO4", "space_group": "C2/m", "property": "Bader charges", "method": {"name": "r²SCAN+U (U = 2.3 eV on Co), with Bader's analysis of the density", "program": "our DFT code", "known_error": "In our tests on over 100 crystals, our DFT code's and VASP's mean charges of an element differed by 0.01 e in the median, and by about 0.3 e at most, in perchlorates, where our DFT code's match a calculation with all the electrons."}, "notes": ["Sites are numbered by element in the order of the structure's list, and are given only where an element's atoms differ by 0.05 e or more.", "A Bader charge is not an oxidation state: in a salt it's usually smaller, and in an alloy it also counts how the atoms share the space.", "Our own script averages the atoms' charges, and gives any maximum of the density on a bond between two like atoms of a non-metal or metalloid to those atoms.", "The values leave out spin–orbit coupling.", "The remaining notes are on the crystal's structure and ground state.", "In a compound of low-spin Fe, Co or Ni without moments, the gap in r²SCAN+U can be too wide as well as too narrow."], "structure": {"cell": {"a": 12.061, "b": 3.813, "c": 6.433, "beta": 107.75}, "sites": [["Co", "4i", 0.205, 0, 0.3272], ["Ta", "4i", 0.1059, 0, 0.7337], ["O", "4i", 0.0575, 0, 0.3659], ["O", "4i", 0.1437, 0, 0.0259], ["O", "4i", 0.2638, 0, 0.641], ["O", "4i", 0.3593, 0, 0.3015]], "relaxed_in": "r²SCAN+U (U = 2.3 eV on Co)", "starting_structure": "a calculated one from the Alexandria database"}, "values": {"mean_charges_e": {"Co": 1.59, "Ta": 2.98, "O": -1.14}, "charges_of_unlike_sites_e": {"O1": -1.18, "O2": -1.09, "O3": -1.09, "O4": -1.21}, "mean_basin_volumes_Å3": {"Co": 7.2, "Ta": 9.7, "O": 13.1}}, "ground_state": {"method": "r²SCAN+U", "program": "our DFT code", "energy_above_hull_meV_per_atom": 66, "magnetic_order": "none"}, "run_times": {"this_property": ["Our DFT code, r²SCAN+U single point with Bader charges (12 atoms, 270 k-points): 32 s on 4 vCPUs (AMD EPYC)."]}}